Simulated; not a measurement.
{"formula": "Cu2ZnAl", "space_group": "Pmm2", "property": "optical response and colour of a metal", "method": {"name": "r²SCAN", "program": "dft", "known_error": "In our tests on 21 metals, its reflectance near 633 nm missed the measured one by 4 percentage points in the median, but by 19 to 28 in copper, TiN and AuAl₂, and in an earlier test by 38 in VN."}, "notes": ["The spectrum is that of independent particles, without local fields or spin–orbit coupling. The free electrons' damping isn't calculated, but taken as 0.1 eV. The transitions between bands are smeared by 0.1 eV, and their lifetimes, which would smooth peaks and dips, are left out.", "A reflectance is a flat surface's at normal incidence, and the colour is that of its mirror reflection in daylight. They and ε are means over polarisations. The film is free-standing and has that mean ε, and the sunlight is AM1.5G. The sphere is far smaller than the wavelength, and a value for a range is a mean over photon energy. The dip is the lowest clear local minimum from 390 to 750 nm, and its place is only rough.", "r²SCAN puts the filled d bands of Cu too high, so any transitions from them begin too low, in a true metal by some tenths of an eV.", "The lowest plasmon is taken as the first energy at which ε₁ rises through zero with an ε₂ under 2, or under 5 if that zero is sharp. The strongest peak of energy loss can lie far higher. Over 8 eV ε₁ often grazes zero, so the plasmon can be many eV wide, and another zero could have counted. Its energy hasn't been tested against measurement."], "structure": {"cell": {"a": 2.724, "b": 4.205, "c": 4.439}, "sites": [["Cu", "1a", 0, 0, 0], ["Cu", "1b", 0, 0.5, 0.3632], ["Zn", "1c", 0.5, 0, 0.491], ["Al", "1d", 0.5, 0.5, 0.8742]], "relaxed_in": "r²SCAN", "starting_structure": "a calculated one from the Alexandria database"}, "values": {"unscreened_plasma_energy_of_free_electrons_eV": 7.94, "least_unscreened_plasma_energy_over_polarisations_eV": 7.62, "polarisation_of_plasmon_and_onset": "none, as they are those of the mean ε", "lowest_plasmon_eV": 15.35, "interband_onset_eV": null, "reflectance_percent": {"450 nm": 63, "550 nm": 55, "633 nm": 42, "650 nm": 41}, "permittivity_at_633_nm": {"ε1": 4.6, "ε2": 13}, "dip_in_reflectance": {"wavelength_nm": 650, "reflectance_percent": 41}, "interband_ε2": {"0.5 eV": 40, "0.75 eV": 36, "1 eV": 22, "1.25 eV": 9.1, "1.5 eV": 6.6, "2 eV": 14, "3 eV": 19, "5 eV": 5.5}, "colour_CIELAB": {"L*": 78, "a*": -6, "b*": -9, "C*": 11}, "sunlight_absorbed_by_an_opaque_piece_percent": 29, "daylight_through_a_10_nm_film_percent": 20, "width_of_hyperbolic_range_eV": 0.0, "absorption_of_a_small_sphere_in_water_um2_per_um3": {"400 to 700 nm": 12, "700 to 1350 nm": 5.4}, "mean_interband_ε2_from_800_to_2500_nm": 22}, "ground_state": {"method": "r²SCAN", "program": "dft", "energy_above_hull_meV_per_atom": 13, "magnetic_order": "none"}, "notes_on_the_results": {"notes": ["The free electrons' plasma energy is 7.94 eV (7.6 along a, 8.2 along b and 8.0 along c). The mean ε₁ first rises through zero at 1.85 eV, but with an ε₂ of 8.9 that is too damped to count as a plasmon. The lowest zero that is sharp, or has little loss, is the plasmon at 15.35 eV. By axis, the lowest plasmons are: 1.79 eV along a, none under 8 eV (a zero at 1.83 eV is too damped) along b and none under 8 eV (a zero at 1.94 eV is too damped) along c.", "Up to 8 eV, the mean ε₂ of the transitions between bands has a local peak of 26 at 2.4 eV. It is already over 1 at 0.3 eV, the lowest energy that is looked at, so no onset is given. A clear window, in which it stays under 1 just above the plasmon, is looked for only where the plasmon lies under 5 eV.", "At 633 nm, by axis, ε is 9.5 + 12i along a, 3.2 + 17i along b and 1.2 + 9.0i along c. Depending on the polarisation, it reflects 40% along a, 49% along b and 38% along c, a contrast of 11 points.", "Between 0.5 and 5 eV, a small sphere of it in water absorbs with its most prominent peak at 1.74 eV, where its cross-section for each volume is 27 μm² per μm³ and ε is −3.3 + 3.5i for the polarisation that absorbs most. By 5 eV that cross-section has risen further, to 95. The sphere's plasmon needs ε₁ near −3.5 and a small ε₂.", "From 1.79 eV to 1.93 eV, ε₁ is negative for one polarisation and positive for another, and that is the widest of several such stretches. But to count as hyperbolic it has to be larger in size than ε₂ in both, and no such range is 0.05 eV wide. Within that stretch it comes nearest at 1.85 eV, where ε is 4.0 + 5.8i along a, 0.78 + 14i along b and −4.9 + 6.7i along c."]}, "run_times": {"this_property": ["r²SCAN single point with independent-particle optics (4 atoms, 1,078 k-points, 539-point k-mesh for the optics, 44 bands, k·p interpolation between the k-points): 40 s on 4 vCPUs (AMD EPYC)."]}}